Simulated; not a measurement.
{"formula": "SnGeTe2", "space_group": "R-3m", "property": "refractive index and optical absorption", "method": {"name": "r²SCAN+rVV10 by independent particles, moved to HSE06's gap, without excitons, local fields, phonons or spin–orbit coupling", "program": "dft", "known_error": "In our test on PbTe, whose gap spin–orbit coupling nearly closes, this method falsely made it a solar cell of 28% efficiency."}, "notes": ["Coordinates of k are in the reciprocal axes of the conventional cell.", "The remaining notes are on the crystal's structure and ground state.", "With spin–orbit coupling a gap in r²SCAN+rVV10 is usually too narrow, so it needn't be nearer the real one than the gap without."], "caution": "Some of these results are doubtful; see the notes after them.", "values": {"refractive_index_at_long_wavelengths": 7.55, "electronic_permittivity": 56.9, "refractive_index_at_589_nm": 3.38, "refractive_index_at_589_nm_by_polarisation": {"across c": 3.39, "along c": 3.34}, "birefringence_at_long_wavelengths": 0.082, "birefringence_at_589_nm": 0.048, "abbe_number": null, "onset_of_direct_absorption_at_1_per_μm_eV": 0.49, "onset_above_band_gap_eV": 0.05, "onset_of_direct_absorption_at_10_per_μm_eV": 0.83, "direct_absorption_at_589_nm_per_μm": 160, "efficiency_of_an_ideal_solar_cell_0.5_μm_thick_by_direct_absorption_percent": 11.2}, "structure": {"cell": {"a": 4.337, "c": 21.304}, "sites": [["Sn", "3a", 0, 0, 0], ["Ge", "3b", 0, 0, 0.5], ["Te", "6c", 0, 0, 0.2443]], "relaxed_in": "r²SCAN+rVV10", "starting_structure": "a calculated one from the Alexandria database"}, "ground_state": {"method": "r²SCAN+rVV10", "program": "dft", "energy_above_hull_meV_per_atom": 36, "magnetic_order": "none"}, "notes_on_the_results": {"notes": ["Spin–orbit coupling takes much of HSE06's gap, so this spectrum, which lacks it, may be far from the real one.", "Every transition is moved up by 0.25 eV, which makes the least direct gap 0.46 eV, as in HSE06. The band gap in HSE06 is 0.43 eV, and without phonons nothing is absorbed between the two.", "The transition across r²SCAN+rVV10's least direct gap, at the zone-boundary point k = (0, 0.5, 1), is allowed: its Kane energy 2|p|²/m is 6.49 eV, as a mean over polarisations (1.5 across c and 17 along c). Another strong transition lies only 0.05 eV higher, and isn't counted.", "The polarisations' onsets lie close together: their spread, from where one reaches 1 per μm to where all do, is 0.02 eV.", "Up to 7 eV, the mean ε₂, smoothed, has a peak of 109 at 1.8 eV.", "Light of 589 nm lies above the direct gap, so the index there is the real part of a complex one, which we haven't tested and which can change fast with the wavelength. The mean index doesn't rise from 656 nm to 486, where it is 6.03 and 3.07, so it has no Abbe number.", "Sunlight (AM1.5G) offers 66.8 mA/cm² above the band gap of 0.43 eV, of which a film 500 nm thick on a mirror, with no reflection at its front, absorbs 66.4. With only the radiative loss of a perfect absorber with that gap, a film's efficiency would be 11.2%. That is as uncertain as the absorption near the edge.", "The shift exceeds the gap that it corrects, so the strength of the absorption near the edge is uncertain.", "Spin–orbit coupling, which is left out, narrows the least direct gap by 0.23 eV, and may move the onsets by as much. A solar cell's efficiency could be far from this one.", "Spin–orbit coupling may invert these bands, which would make this spectrum's edge false.", "The onsets share the error of HSE06's gap. In our tests on 27 semiconductors to which it gave under 1 eV, HSE06 missed the measured gap by 0.2 eV on average.", "The remaining notes are on the crystal's structure and ground state.", "In r²SCAN+rVV10, a gap as narrow as this crystal's is often half the real one, or less."]}, "run_times": {"this_property": ["HSE06 single point with band energies, 4 runs (4 atoms, 108 k-points): from 9 s (bands at 3 k-points) to 12 s (bands at 7 k-points) on 16 vCPUs (AMD EPYC), summing to 44 s.", "r²SCAN+rVV10 single point with independent-particle optics, 2 runs (4 atoms, 256 k-points): 9 s (1 k-point for the optics, 6 empty bands) and 10 min (22 empty bands) on 4 vCPUs (AMD EPYC).", "Together these used 54 vCPU-minutes."]}}